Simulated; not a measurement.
{"formula": "Ca3AgGa2", "space_group": "Cmmm", "property": "optical response and colour of a metal", "method": {"name": "r²SCAN", "program": "dft", "known_error": "In our tests on 21 metals, its reflectance near 633 nm missed the measured one by 4 percentage points in the median, but by 19 to 28 in copper, TiN and AuAl₂, and in an earlier test by 38 in VN."}, "notes": ["The spectrum is that of independent particles, without local fields or spin–orbit coupling. The free electrons' damping isn't calculated, but taken as 0.1 eV. The transitions between bands are smeared by 0.1 eV, and their lifetimes, which would smooth peaks and dips, are left out.", "A reflectance is a flat surface's at normal incidence, and the colour is that of its mirror reflection in daylight. They and ε are means over polarisations. The film is free-standing and has that mean ε, and the sunlight is AM1.5G. The sphere is far smaller than the wavelength, and a value for a range is a mean over photon energy.", "The lowest plasmon is taken as the first energy at which ε₁ rises through zero with an ε₂ under 2, or under 5 if that zero is sharp. The strongest peak of energy loss can lie far higher. Over 8 eV ε₁ often grazes zero, so the plasmon can be many eV wide, and another zero could have counted. Its energy hasn't been tested against measurement."], "values": {"unscreened_plasma_energy_of_free_electrons_eV": 5.66, "least_unscreened_plasma_energy_over_polarisations_eV": 5.49, "polarisation_of_plasmon_and_onset": "none, as they are those of the mean ε", "lowest_plasmon_eV": 11.24, "interband_onset_eV": null, "reflectance_percent": {"450 nm": 49, "550 nm": 56, "633 nm": 63, "650 nm": 65}, "permittivity_at_633_nm": {"ε1": -7.1, "ε2": 8.5}, "interband_ε2": {"0.5 eV": 35, "0.75 eV": 28, "1 eV": 19, "1.25 eV": 14, "1.5 eV": 11, "2 eV": 8.1, "3 eV": 7.0, "5 eV": 4.2}, "plasmonic_quality_−ε1/ε2_at_633_nm": 0.84, "colour_CIELAB": {"L*": 80, "a*": 3, "b*": 7, "C*": 8}, "sunlight_absorbed_by_an_opaque_piece_percent": 31, "daylight_through_a_10_nm_film_percent": 44, "width_of_hyperbolic_range_eV": 0.0, "absorption_of_a_small_sphere_in_water_um2_per_um3": {"400 to 700 nm": 32, "700 to 1350 nm": 5.2}, "mean_interband_ε2_from_800_to_2500_nm": 20}, "structure": {"cell": {"a": 5.182, "b": 15.577, "c": 3.646}, "sites": [["Ca", "2a", 0, 0, 0], ["Ca", "4i", 0, 0.3331, 0], ["Ag", "2c", 0.5, 0, 0.5], ["Ga", "4j", 0, 0.1681, 0.5]], "relaxed_in": "r²SCAN", "starting_structure": "a calculated one from the Alexandria database"}, "ground_state": {"method": "r²SCAN", "program": "dft", "energy_above_hull_meV_per_atom": 46, "magnetic_order": "none"}, "notes_on_the_results": {"notes": ["The free electrons' plasma energy is 5.66 eV (5.5 along a, 5.6 along b and 5.9 along c). With the transitions between bands, the lowest plasmon lies at 11.24 eV, where the mean ε₁ rises through zero and ε₂, with the free electrons' part, is 0.32.", "The mean ε₂ of the transitions between bands is already over 1 at 0.3 eV, the lowest energy that is looked at, so no onset is given. A clear window, in which it stays under 1 just above the plasmon, is looked for only where the plasmon lies under 5 eV.", "At 633 nm, by axis, ε is −6.6 + 11i along a, −9.2 + 7.1i along b and −5.7 + 6.9i along c. Depending on the polarisation, it reflects 59% along a, 70% along b and 59% along c, a contrast of 11 points.", "The absorption of a small sphere of it in water has no strong, clear peak between 0.5 and 5 eV, but rises to 93 μm² per μm³ by 5 eV. The sphere's plasmon needs ε₁ near −3.5 and a small ε₂."]}, "run_times": {"this_property": ["r²SCAN single point with independent-particle optics (6 atoms, 384 k-points, 192-point k-mesh for the optics, 96 bands, k·p interpolation between the k-points): 68 s on 4 vCPUs (AMD EPYC)."]}}